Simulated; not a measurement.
{"formula": "CaFe3O(PO4)3", "space_group": "P2_1/m", "property": "surface energy and band edges", "of": {"face": "(0 1 0)", "terminations": ["Fe, with 3 O at 0.36 Å beneath it as cut", "3 O, with CaFe2O7P3 at 1.22 Å beneath it as cut"]}, "method": {"name": "r²SCAN+U (U = 2.5 eV on Fe) on a slab", "program": "dft"}, "notes": ["The cut breaks 9.2 Fe–O (1.99 to 2.11 Å) and 2.6 Ca–O (2.44 Å) bonds per nm², for the two new faces together.", "The slab's two sides differ, so its energy and stress are their means, and any pair of numbers is in the order of the terminations.", "With a U, the d or f electrons at a face may have several states, and no other was sought.", "The slab is bare and stoichiometric. A learned potential (PET-OMat) chose its cut.", "The remaining notes are on the crystal's structure and ground state.", "In our tests on oxides, the gap in r²SCAN with a U missed measured ones by 0.5 eV on average, and was about as often too wide as too narrow.", "r²SCAN+U can choose the wrong magnetic order, or give one to a crystal that really has none."], "caution": "Some of these results are doubtful; see the notes after them.", "structure": {"cell": {"a": 7.563, "b": 6.343, "c": 10.166, "beta": 99.98}, "sites": [["Ca", "2e", 0.3407, 0.25, 0.8043], ["Fe", "2a", 0, 0, 0], ["Fe", "2e", 0.3504, 0.25, 0.2016], ["Fe", "2e", 0.7862, 0.25, 0.436], ["P", "2e", 0.217, 0.25, 0.4895], ["P", "2e", 0.6824, 0.25, 0.1124], ["P", "2e", 0.7359, 0.25, 0.7613], ["O", "2e", 0.0257, 0.25, 0.4085], ["O", "2e", 0.1236, 0.25, 0.093], ["O", "2e", 0.3502, 0.25, 0.3938], ["O", "2e", 0.4928, 0.25, 0.0306], ["O", "2e", 0.6387, 0.25, 0.2562], ["O", "2e", 0.7874, 0.25, 0.6238], ["O", "2e", 0.9132, 0.25, 0.8669], ["O", "4f", 0.211, 0.549, 0.9055], ["O", "4f", 0.2479, 0.0606, 0.5865], ["O", "4f", 0.3797, 0.5616, 0.213]], "relaxed_in": "r²SCAN+U (U = 2.5 eV on Fe)", "starting_structure": "a measured one from the Crystallography Open Database", "slab": {"atoms": 120, "thickness_A": 19.0, "surface_cell": {"a": 7.56, "b": 10.17, "gamma": 100.0}}}, "values": {"mean_surface_energy_J_per_m2": null, "ionisation_energy_eV": null, "electron_affinity_eV": null}, "ground_state": {"method": "r²SCAN+U", "program": "dft", "energy_above_hull_meV_per_atom": 0, "magnetic_order": "ferrimagnetic", "kind_of_order_is_decided_in_this_method": false}, "notes_on_the_results": {"notes": ["As cut, the slab has an electric field inside, from a polar cut or from charge that passes between its sides, and it wasn't relaxed. Another termination of this face needn't have one. Such a field tilts a slab's levels, and makes its energy depend on its thickness. So its figures are unreliable, and none is given as a value.", "The remaining notes are on the crystal's structure and ground state.", "The magnetic order is undecided, since the lowest states are too close to rank with confidence."], "on_the_method": {"known_error": "None applies, since it gives no value."}}, "run_times": {"this_property": ["The learned potential PET-OMat, first guess at the structure, which DFT may not use (40 atoms): 11 s on 4 vCPUs (Intel Xeon).", "The learned potential PET-OMat, screening and relaxations of candidate slabs, 5 runs: from 1.9 min (at most 96 atoms, 1 face) to 11 min (at most 200 atoms, 6 faces) on 16 vCPUs, summing to 30 min.", "r²SCAN+U relaxation in a fixed cell, 3 runs (spin-polarised, cell with vacuum): from 74 s (80 atoms, 6 k-points, 8 steps) to 3.9 min (120 atoms, 9 k-points, 7 steps) on 16 vCPUs (AMD EPYC), summing to 7.0 min.", "r²SCAN+U single point, 15 runs (spin-polarised): from 18 s (40 atoms, 24 k-points) to 78 min (120 atoms, 48 k-points, cell with vacuum) on 16 vCPUs (AMD EPYC), summing to 2.1 h.", "r²SCAN+U single point with band energies, 2 runs (spin-polarised): 13 s (40 atoms, 18 k-points, bands at 1 k-point) and 5.3 min (120 atoms, 12 k-points, bands at 16 k-points, cell with vacuum) on 16 vCPUs (AMD EPYC).", "HSE06 single point with band energies (40 atoms, 18 k-points, bands at 4 k-points, spin-polarised): 1.9 min on 16 vCPUs (AMD EPYC).", "HSE06 single point (80 atoms, 4 k-points, spin-polarised, cell with vacuum): 2.7 min on 16 vCPUs (AMD EPYC).", "Together these used 46 vCPU-hours.", "These runs were for 4 cuts of its faces together."]}}